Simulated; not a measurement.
{"formula": "Rh6ZnGa5", "space_group": "Cmmm", "property": "plasma frequency and Fermi velocity", "method": {"name": "r²SCAN", "program": "The DFT code and BoltzTraP2 26.3.1", "known_error": "In our tests on 28 metals, its plasma frequencies missed the measured ones by 13% in the median and were mostly too high, most of all in the magnets Fe and FeSn, at 1.7 and 2.6 times the measured."}, "notes": ["BoltzTraP2 interpolated the bands from 551 irreducible k-points. The sums over the Fermi surface are at 300 K, without spin–orbit coupling. The plasma frequency is Drude's, unscreened. All electrons are taken to have one mean free path λ, which isn't calculated. Correlations that make electrons heavier are left out."], "values": {"plasma_frequency_eV": 4.82, "rms_fermi_velocity_1e5_m_per_s": 8.66, "resistivity_times_mean_free_path_1e-16_ohm_m2": 20.7, "lowest_plasma_frequency_eV": 4.69, "highest_plasma_frequency_eV": 4.9, "resistivity_times_mean_free_path_along_best_axis_1e-16_ohm_m2": 18.9, "resistivity_times_mean_free_path_along_worst_axis_1e-16_ohm_m2": 22.8}, "structure": {"cell": {"a": 4.234, "b": 12.709, "c": 5.996}, "sites": [["Rh", "4k", 0, 0, 0.2547], ["Rh", "8n", 0, 0.3315, 0.2506], ["Zn", "2b", 0.5, 0, 0], ["Ga", "2c", 0.5, 0, 0.5], ["Ga", "4i", 0, 0.1634, 0], ["Ga", "4j", 0, 0.1668, 0.5]], "relaxed_in": "r²SCAN", "starting_structure": "a calculated one from the Alexandria database"}, "ground_state": {"method": "r²SCAN", "program": "dft", "energy_above_hull_meV_per_atom": 0, "magnetic_order": "none"}, "notes_on_the_results": {"notes": ["The plasma frequency is 4.90 eV along a, 4.87 along c and 4.69 along b, with a root mean square of 4.82. On their own k-mesh, these sums have 0.16 states per eV and atom at the Fermi level.", "The resistivity times λ is 18.9 × 10⁻¹⁶ Ω m² along a, 20.7 along c and 22.8 along b, with a harmonic mean of 20.7."]}, "run_times": {"this_property": ["r²SCAN single point with band energies, 5 runs (12 atoms, 270 k-points): from 9 s (bands at 88 k-points) to 21 s (bands at 320 k-points) on 16 vCPUs (AMD EPYC), summing to 74 s.", "BoltzTraP2, band interpolation and Boltzmann transport, 3 runs (12 atoms, 7 bands): from 14 s (228 irreducible k-points) to 16 s (551 irreducible k-points) on 4 vCPUs, summing to 45 s.", "Together these used 23 vCPU-minutes."]}}